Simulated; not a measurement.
{"fragment": "cyclo[C(O)CH2CHCHCHCHCH2CH]", "formula": "C8H9O", "face": "Cu(111)", "about": "Part of a network of reactions for the thermal atomic layer deposition of Cu on itself. The slab was cut from the crystal at rev-vdW-DF2's lattice (a = 3.608 Å), and is 6.2 Å thick, with its lowest 50% of atoms held. In rev-vdW-DF2's tests of this slab with Cl, CO and an adatom, a finer k-mesh than the energies' moved an energy of adsorption by up to 0.02 eV (1.4%), a wider cell (where the site was the same) by 0.03 eV (2.2%), and more held layers by 0.04 eV (3.0%), where the percentages are of those energies' mean size.", "method": "Plane-wave PAW DFT. rev-vdW-DF2 made the structures and vibrations, from starts that learned potentials proposed, and r²SCAN+rVV10, optB88-vdW and RPBE are single points on those structures. optB88-vdW is close kin to rev-vdW-DF2, so their agreement shows little, and RPBE has no dispersion, so it binds large fragments too weakly. A star marks what is adsorbed. Each fragment is alone in its cell on a clean face, where a film that grows is crowded and rough. Energies are electronic, with no zero-point energy unless they say so. The slab is Cu64, with its lowest 32 atoms held, in a cell of 0.90 nm² by 22.5 Å, with a dipole correction. Its k-mesh is 2×2 shifted for structures and 4×4 shifted for energies, which are extrapolated from a Gaussian smearing of 0.2 eV. Each energy had a search for lower electronic states. rev-vdW-DF2's also tested for a magnet, and the other methods have spin only where it found one. Free molecules and solids were relaxed in rev-vdW-DF2 too, in cells and meshes of their own, and each method has one cutoff for them and the slab. Atoms count as bonded within 1.22 times the sum of their covalent radii plus 0.1 Å, and hollows of different stacking aren't told apart. Wavenumbers are with the slab held still, so by the reduced mass the stretch of a bond to one of its atoms is too low, by up to about half where that atom is much the lighter.", "search": "The learned potential PET-MAD relaxed 112 starts, which were made by docking it at random sites. It then tried 96 changes to the lowest. Another learned potential relaxed 144 more starts. DFT relaxed 4 of the proposed structures.", "known_errors": ["Against 9 binding energies of H, O and small molecules on Ru, Rh and Ir, derived from measurements, the mean absolute error was 0.33 eV (29% of the mean size) in rev-vdW-DF2, 0.49 (43%) in r²SCAN+rVV10, 0.33 (29%) in optB88-vdW and 0.29 (25%) in RPBE. In rev-vdW-DF2, all of them were too strong. RPBE's error is mostly that of NH₃ and two alkanes, which it binds too weakly or not at all. In rev-vdW-DF2, 7 differences between them of over 0.2 eV (0.61 on average) were 25% off, and 100% had the right sign. So rev-vdW-DF2 missed our pass mark (0.2 eV and 25%, with differences under 50% off and 85% right in sign). Trends between faces are barely tested. No measured case had a halogen, a precursor or a large ligand, or was on Mo or a compound.", "A random 75 early fragments were searched again, about three times as hard and from another seed. In rev-vdW-DF2 that found a state over 0.1 eV lower (3% of a mean formation energy) in 6 of them, by at most 0.8 eV. The larger ones among them had had about 50 to 65 starts on PET-MAD, where later ones have 112."], "first_starts_that_became_something_else_on_PET-MAD": {"[O][C]1[CH2][CH][CH][CH][CH]2[CH2][CH]12*": 8, "cyclo[C(O)CH2CH2CHCHCCHCH2]*": 3, "[O][C]1[CH2][CH][CH]2[CH][CH][CH2][CH]12*": 2, "[O][C]1[CH2][CH][CH][CH]2[CH][CH2][CH]12*": 1, "others": 1}, "formation_energy_eV": {"reaction": "H2O(g) + 8 CH4(g) → cyclo[C(O)CH2CHCHCHCHCH2CH]* + 12.5 H2(g)", "rev-vdW-DF2": 9.09, "r²SCAN+rVV10": 9.67, "optB88-vdW": 8.98, "RPBE": 12.33, "range": "3.35 eV, 33% of their mean size (0.69 eV without RPBE)", "signs": "agree"}, "in_rev-vdW-DF2": {"bonded": "O to 2 Cu; C to 1 Cu (×5)", "bonds_to_the_slab_Å": {"O1–Cu(s)": [2.09, 2.16], "C3–Cu(s)": [2.19], "C8–Cu(s)": [2.36], "C10–Cu(s)": [2.24], "C12–Cu(s)": [2.31], "C14–Cu(s)": [2.24]}, "own_bonds_Å": {"O1–C2": 1.31, "C2–C3": 1.4, "C3–C5": 1.51, "C5–C8": 1.51, "C8–C10": 1.39, "C10–C12": 1.45, "C12–C14": 1.4, "C2–C16": 1.51, "C14–C16": 1.51}, "bader_charge_e": -0.69, "bader_charges_e": {"O1": -1.13, "C2": 0.64, "C3": -0.14, "C5": 0.06, "C8": -0.09, "C10": -0.1, "C12": -0.1, "C14": -0.1, "C16": 0.04}, "work_function_eV": {"clean": 5.02, "with_it": 3.82}, "d_band_centre_of_the_bonded_atoms_when_clean_eV": -2.44, "largest_move_of_a_slab_atom_Å": 0.2, "wavenumbers_cm-1": "66 84 88 133 153 170 207 211 256 278 328 375 475 490 493 611 630 691 723 742 775 812 837 857 891 905 926 977 1028 1083 1151 1175 1221 1231 1260 1268 1298 1328 1363 1399 1403 1417 1469 1474 1502 2841 2891 2906 2958 2960 2997 3000 3024 3039", "poses_and_their_eV_above_it_on_the_structures_mesh": [["O to 2 Cu; C to 1 Cu (×5)", 0.0], ["O to 2 Cu; C to 1 Cu (×5)", 0.02], ["O to 2 Cu; C to 1 Cu (×3)", 0.18]], "structure_Å": "O1 0.00 0.00 1.71; C2 -1.14 0.37 2.26; C3 -1.64 1.66 2.14; H4 -0.86 2.43 1.99; C5 -2.87 2.16 2.87; H6 -2.79 1.93 3.95; H7 -2.87 3.26 2.79; C8 -4.26 1.71 2.44; H9 -5.01 2.49 2.59; C10 -4.81 0.44 2.29; H11 -5.91 0.44 2.31; C12 -4.28 -0.90 2.20; H13 -5.07 -1.66 2.13; C14 -2.99 -1.42 2.39; H15 -2.95 -2.51 2.47; C16 -1.84 -0.70 3.06; H17 -1.07 -1.44 3.31; H18 -2.21 -0.26 4.00; Cu(s) -0.61 -1.21 0.03; Cu(s) 0.68 1.05 0.03; Cu(s) -1.99 1.12 0.05; Cu(s) -4.53 1.12 0.17; Cu(s) -3.20 -1.21 0.18"}, "run_times": ["a search for a fragment's poses with the learned potential PET-MAD (82 atoms): 1,053 s on 16 vCPUs (Intel Xeon).", "relaxations with a learned potential, and not DFT (82 atoms): 21 s on one shared H100.", "rev-vdW-DF2 relaxation of a slab, 5 runs (64 to 82 atoms): 33 to 715 s each on 16 vCPUs (AMD EPYC, Intel Xeon).", "rev-vdW-DF2 single point on a slab, with a search for lower electronic states, 3 runs (64 to 82 atoms): 61 to 396 s each on 16 vCPUs (AMD EPYC, Intel Xeon).", "r²SCAN+rVV10 single point on a slab, with a search for lower electronic states, 2 runs (64 to 82 atoms): 156 to 239 s each on 16 vCPUs (AMD EPYC).", "optB88-vdW single point on a slab, with a search for lower electronic states, 2 runs (64 to 82 atoms): 51 to 77 s each on 16 vCPUs (AMD EPYC).", "RPBE single point on a slab, with a search for lower electronic states, 2 runs (64 to 82 atoms): 42 to 43 s each on 16 vCPUs (AMD EPYC).", "rev-vdW-DF2 force constants of an adsorbate by finite differences in the DFT code, 3 runs (82 atoms): 495 to 621 s each on 16 vCPUs (AMD EPYC, Intel Xeon)."]}